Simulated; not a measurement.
{"formula": "ScGe2", "space_group": "Cmcm", "property": "Bader charges", "method": {"name": "r²SCAN, with Bader's analysis of the density", "program": "our DFT code", "known_error": "In our tests on over 100 crystals, our DFT code's and VASP's mean charges of an element differed by 0.01 e in the median, and by about 0.3 e at most, in perchlorates, where our DFT code's match a calculation with all the electrons."}, "notes": ["Sites are numbered by element in the order of the structure's list, and are given only where an element's atoms differ by 0.05 e or more.", "A Bader charge is not an oxidation state: in a salt it's usually smaller, and in an alloy it also counts how the atoms share the space.", "Our own script averages the atoms' charges, and gives any maximum of the density on a bond between two like atoms of a non-metal or metalloid to those atoms.", "Electrons between the atoms, as in an electride, count as an atom's unless the density has a maximum there."], "values": {"mean_charges_e": {"Sc": 1.51, "Ge": -0.75}, "charges_of_unlike_sites_e": {"Ge1": -0.94, "Ge2": -0.57}, "mean_basin_volumes_Å3": {"Sc": 11.3, "Ge": 22.0}}, "structure": {"cell": {"a": 3.862, "b": 15.096, "c": 3.786}, "sites": [["Sc", "4c", 0, 0.103, 0.25], ["Ge", "4c", 0, 0.4444, 0.25], ["Ge", "4c", 0, 0.7482, 0.25]], "relaxed_in": "r²SCAN", "starting_structure": "a calculated one from the Materials Project"}, "ground_state": {"method": "r²SCAN", "program": "our DFT code", "energy_above_hull_meV_per_atom": 21, "magnetic_order": "none"}, "notes_on_the_results": {"notes": ["The remaining notes are on the crystal's structure and ground state.", "An estimate puts this formula's other structure higher. It rests on a stored DFT result in our DFT code's r²SCAN."]}, "run_times": {"this_property": ["Our DFT code, r²SCAN single point with Bader charges (6 atoms, 800 k-points): 13 s on 4 vCPUs (AMD EPYC)."]}}